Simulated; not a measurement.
{"formula": "HfPdAu", "space_group": "P4/nmm", "property": "Bader charges", "method": {"name": "r²SCAN, with Bader's analysis of the density", "program": "our DFT code", "known_error": "In our tests on over 100 crystals, our DFT code's and VASP's mean charges of an element differed by 0.01 e in the median, and by about 0.3 e at most, in perchlorates, where our DFT code's match a calculation with all the electrons."}, "notes": ["A Bader charge is not an oxidation state: in a salt it's usually smaller, and in an alloy it also counts how the atoms share the space.", "Our own script averages the atoms' charges, and gives any maximum of the density on a bond between two like atoms of a non-metal or metalloid to those atoms.", "Electrons between the atoms, as in an electride, count as an atom's unless the density has a maximum there.", "The values leave out spin–orbit coupling."], "values": {"mean_charges_e": {"Hf": 1.85, "Pd": -0.93, "Au": -0.93}, "mean_basin_volumes_Å3": {"Hf": 12.8, "Pd": 19.0, "Au": 20.9}}, "structure": {"origin_choice": 2, "cell": {"a": 3.491, "c": 8.649}, "sites": [["Hf", "2c", 0.25, 0.25, 0.2388], ["Pd", "2c", 0.25, 0.25, 0.9135], ["Au", "2c", 0.25, 0.25, 0.588]], "relaxed_in": "r²SCAN", "starting_structure": "a calculated one from the Open Quantum Materials Database"}, "ground_state": {"method": "r²SCAN", "program": "our DFT code", "energy_above_hull_meV_per_atom": 19, "magnetic_order": "none"}, "notes_on_the_results": {"notes": ["The remaining notes are on the crystal's structure and ground state.", "The crystal lies 19 meV per atom above another structure of this formula, one from OQMD in space group I4mm."]}, "run_times": {"this_property": ["Our DFT code, r²SCAN single point with Bader charges (6 atoms, 784 k-points): 18 s on 4 vCPUs (AMD EPYC)."]}}